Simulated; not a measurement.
{"formula": "FeCo2Zn", "space_group": "P4/mmm", "property": "optical response and colour of a metal", "method": {"name": "r²SCAN", "program": "dft", "known_error": "In our tests on 21 metals, its reflectance near 633 nm missed the measured one by 4 percentage points in the median, but by 19 to 28 in copper, TiN and AuAl₂, and in an earlier test by 38 in VN."}, "notes": ["The spectrum is that of independent particles, without local fields or spin–orbit coupling. The free electrons' damping isn't calculated, but taken as 0.1 eV. The transitions between bands are smeared by 0.1 eV, and their lifetimes, which would smooth peaks and dips, are left out.", "A reflectance is a flat surface's at normal incidence, and the colour is that of its mirror reflection in daylight. They and ε are means over polarisations. The film is free-standing and has that mean ε, and the sunlight is AM1.5G. The sphere is far smaller than the wavelength, and a value for a range is a mean over photon energy. The dip is the lowest clear local minimum from 390 to 750 nm, and its place is only rough.", "These are the figures of the magnetic order that is given, and can change much with that order. The plasma energy and colour can be far off if the moments are false.", "The lowest plasmon is taken as the first energy at which ε₁ rises through zero with an ε₂ under 2, or under 5 if that zero is sharp. The strongest peak of energy loss can lie far higher. Over 8 eV ε₁ often grazes zero, so the plasmon can be many eV wide, and another zero could have counted. Its energy hasn't been tested against measurement.", "The remaining notes are on the crystal's structure and ground state.", "r²SCAN puts the magnetic metals Cr, Fe and Co too low in energy beside many of their compounds, so one that has been made can seem unstable, most of all where that element is among its competing phases.", "r²SCAN can give a metal moments that are too large, or that the real one lacks, and can choose the wrong order."], "values": {"unscreened_plasma_energy_of_free_electrons_eV": 5.85, "least_unscreened_plasma_energy_over_polarisations_eV": 5.44, "polarisation_of_plasmon_and_onset": "across c", "lowest_plasmon_eV": 15.42, "interband_onset_eV": null, "reflectance_percent": {"450 nm": 60, "550 nm": 58, "633 nm": 62, "650 nm": 63}, "permittivity_at_633_nm": {"ε1": -7.4, "ε2": 22}, "dip_in_reflectance": {"wavelength_nm": 510, "reflectance_percent": 53}, "interband_ε2": {"0.5 eV": 49, "0.75 eV": 39, "1 eV": 38, "1.25 eV": 24, "1.5 eV": 28, "2 eV": 21, "3 eV": 15, "5 eV": 5.0}, "plasmonic_quality_−ε1/ε2_at_633_nm": 0.33, "colour_CIELAB": {"L*": 81, "a*": 6, "b*": -1, "C*": 6}, "sunlight_absorbed_by_an_opaque_piece_percent": 35, "daylight_through_a_10_nm_film_percent": 23, "width_of_hyperbolic_range_eV": 0.0, "absorption_of_a_small_sphere_in_water_um2_per_um3": {"400 to 700 nm": 14, "700 to 1350 nm": 4.7}, "mean_interband_ε2_from_800_to_2500_nm": 35}, "structure": {"cell": {"a": 3.93, "c": 3}, "sites": [["Fe", "1a", 0, 0, 0], ["Co", "2e", 0, 0.5, 0.5], ["Zn", "1c", 0.5, 0.5, 0]], "relaxed_in": "r²SCAN", "starting_structure": "a calculated one from the Alexandria database"}, "ground_state": {"method": "r²SCAN", "program": "dft", "energy_above_hull_meV_per_atom": 100, "magnetic_order": "ferromagnetic"}, "notes_on_the_results": {"notes": ["The free electrons' plasma energy is 5.85 eV (6.0 across c and 5.4 along c). The plasmon is given for light polarised across c, where the crystal conducts best. That polarisation's ε₁ first rises through zero at 1.34 eV, but with an ε₂ of 23 that is too damped to count as a plasmon. The lowest zero that is sharp, or has little loss, is the plasmon at 15.42 eV.", "Up to 8 eV, the mean ε₂ of the transitions between bands has a local peak of 6.4 at 6.4 eV. For light polarised across c, the ε₂ of the transitions between bands is already over 1 at 0.3 eV, the lowest energy that is looked at, so no onset is given. A clear window, in which it stays under 1 just above the plasmon, is looked for only where the plasmon lies under 5 eV.", "At 633 nm, depending on the polarisation, it reflects 61% across c and 65% along c, a contrast of 3 points by the unrounded values.", "Between 0.5 and 5 eV, a small sphere of it in water absorbs with its most prominent peak at 4.60 eV, where its cross-section for each volume is 91 μm² per μm³ and ε is −2.5 + 4.9i for the polarisation that absorbs most. The sphere's plasmon needs ε₁ near −3.5 and a small ε₂.", "From 5.03 eV to 6.20 eV, ε₁ is negative for one polarisation and positive for another, and that is the widest of several such stretches. But to count as hyperbolic it has to be larger in size than ε₂ in both, and no such range is 0.05 eV wide. Within that stretch it comes nearest at 5.75 eV, where ε is −1.1 + 5.8i across c and 1.1 + 6.4i along c.", "The remaining notes are on the crystal's structure and ground state.", "Another structure of this formula, one built by analogy with a form of FeRh₂Zn, in space group Fm-3m, lies 12 meV per atom below the crystal."]}, "run_times": {"this_property": ["r²SCAN single point with independent-particle optics (4 atoms, 4,320 k-points, 2,160-point k-mesh for the optics, 67 bands, k·p interpolation between the k-points, spin-polarised): 5.3 min on 4 vCPUs (Intel Xeon)."]}}